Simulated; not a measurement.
{"formula": "BP2H5", "space_group": "P1", "property": "refractive index and optical absorption", "method": {"name": "r²SCAN+rVV10 by independent particles, moved to HSE06's gap, without excitons, local fields, phonons or spin–orbit coupling", "program": "dft", "known_error": "In our tests on 54 crystals with direct gaps over 1.2 eV, it missed the refractive index measured below the gap by 3% on average, while Abbe numbers were about a quarter too high, and absorption near the edge was often only half the measured."}, "notes": ["Local fields would lower the index and the absorption most for light polarised perpendicular to its chains.", "Coordinates of k are in the reciprocal axes of the conventional cell.", "The remaining notes are on the crystal's structure and ground state.", "The gap in r²SCAN+rVV10 is typically 20 to 30% too narrow, by our tests."], "values": {"refractive_index_at_long_wavelengths": 1.99, "electronic_permittivity": 3.94, "refractive_index_at_589_nm": 2.05, "refractive_index_at_589_nm_by_polarisation": {"nearly perpendicular to the ab plane": 1.93, "at 11° from b": 2.03, "at 23° from a": 2.18}, "birefringence_at_long_wavelengths": 0.21, "birefringence_at_589_nm": 0.248, "abbe_number": 23, "onset_of_direct_absorption_at_1_per_μm_eV": 4.24, "onset_above_band_gap_eV": 0.19, "onset_of_direct_absorption_at_10_per_μm_eV": 4.43, "direct_absorption_at_589_nm_per_μm": 0, "efficiency_of_an_ideal_solar_cell_0.5_μm_thick_by_direct_absorption_percent": 0.0}, "structure": {"cell": {"a": 4.375, "b": 4.948, "c": 5.091, "alpha": 111.56, "beta": 107, "gamma": 105.16}, "sites": [["B", "1a", 0, 0, 0], ["P", "1a", 0.1698, 0.7442, 0.7393], ["P", "1a", 0.6154, 0.053, 0.7226], ["H", "1a", -0.0858, 0.5373, 0.4282], ["H", "1a", 0.2471, 0.2569, 0.1746], ["H", "1a", 0.2712, 0.5286, 0.8243], ["H", "1a", 0.5475, 0.8229, 0.4206], ["H", "1a", 0.8987, 0.8735, 0.139]], "relaxed_in": "r²SCAN+rVV10", "starting_structure": "a calculated one from the Alexandria database"}, "ground_state": {"method": "r²SCAN+rVV10", "program": "dft", "energy_above_hull_meV_per_atom": 79, "magnetic_order": "none"}, "notes_on_the_results": {"notes": ["Every transition is moved up by 0.74 eV, which makes the least direct gap 4.24 eV, as in HSE06. The band gap in HSE06 is 4.04 eV, and without phonons nothing is absorbed between the two.", "The transition across r²SCAN+rVV10's least direct gap, at a point near k = (0.24, 0.26, 0.22), is allowed: its Kane energy 2|p|²/m is 1.76 eV, as a mean over polarisations.", "Some polarisation reaches 1 per μm at 4.24 eV, and at 4.48 eV all of them do, a spread of 0.25 eV. The first polarisation lies at 30° from b and the last at 40° from c, 82° apart.", "Up to 11 eV, the mean ε₂, smoothed by 0.1 eV, has peaks of 3.0 at 5.6 eV, 5.7 at 7.5 eV, 6.2 at 8.6 eV and 6.4 at 9.7 eV.", "The onsets share the error of HSE06's gap. In our tests on crystals other than halides to which it gave 4 to 6 eV, HSE06 missed 14 measured band gaps by 0.4 eV on average, nearly always too narrow, and 28 edges of absorption by as much, either way."]}, "run_times": {"this_property": ["HSE06 single point with band energies (8 atoms, 80 k-points, bands at 8 k-points): 6 s on 16 vCPUs (Intel Xeon).", "r²SCAN+rVV10 single point with independent-particle optics (8 atoms, 210 k-points, 31 bands, k·p interpolation between the k-points): 19 s on 4 vCPUs (Intel Xeon).", "r²SCAN+rVV10 single point with independent-particle optics (8 atoms, 210 k-points, 1 k-point for the optics, 13 empty bands): 18 s on 4 vCPUs (Intel Xeon).", "Together these used 4.1 vCPU-minutes."]}}